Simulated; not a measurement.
{"formula": "SrCuScSe3", "space_group": "Pnma", "property": "spin–orbit splittings at the band edges", "method": {"name": "r²SCAN with spin–orbit coupling", "program": "dft", "known_error": "In our tests on 11 semiconductors with no atom heavier than tellurium, r²SCAN's split-off energies were typically 5% under the measured ones (in Carrier and Wei, arXiv:cond-mat/0403409), while its gaps are usually too narrow, and its spin splittings have had only one test against measurement (Sakano et al., arXiv:1205.3005)."}, "notes": ["The bands, and so the gap, were made self-consistent with spin–orbit coupling, with no atom moved.", "The crystal has an inversion, which with time reversal keeps every level twofold, so no band's spins are split.", "The remaining notes are on the crystal's structure and ground state.", "r²SCAN puts Cu's and Ag's filled d levels too high, so such a compound's gap is typically 0.6 to 1.1 eV too narrow, and can close."], "caution": "The crystal's structure or ground state is in some doubt; see the notes after the results.", "structure": {"cell": {"a": 13.565, "b": 3.975, "c": 10.371}, "sites": [["Sr", "4c", 0.2269, 0.25, 0.0406], ["Cu", "4c", 0.4929, 0.25, 0.5863], ["Sc", "4c", 0.015, 0.25, 0.3314], ["Se", "4c", 0.1012, 0.25, 0.5673], ["Se", "4c", 0.3619, 0.25, 0.7504], ["Se", "4c", 0.3997, 0.25, 0.3777]], "relaxed_in": "r²SCAN", "starting_structure": "a calculated one from the Open Quantum Materials Database"}, "values": {"r²SCAN_gap_without_the_coupling_eV": 0.82, "r²SCAN_gap_with_the_coupling_eV": 0.8, "valence_top_at": "Γ", "conduction_bottom_at": "Γ", "valence_spin_splitting_meV": 0, "valence_spin_splitting_coefficient_α_eV_Å": 0, "conduction_spin_splitting_meV": 0, "conduction_spin_splitting_coefficient_α_eV_Å": 0}, "ground_state": {"method": "r²SCAN", "program": "dft", "energy_above_hull_meV_per_atom": 6, "magnetic_order": "none"}, "notes_on_the_results": {"notes": ["Without the coupling, neither edge is a threefold level that lies clear of the other bands, so no split-off energy is given.", "The remaining notes are on the crystal's structure and ground state.", "The crystal lies 6 meV per atom above another structure of this formula, one from OQMD in space group Cmcm."]}, "run_times": {"this_property": ["r²SCAN+SOC single point with band energies (24 atoms, 32 k-points, with a search for the band edges over many further k-points): 77 s on 16 vCPUs (Intel Xeon)."]}}